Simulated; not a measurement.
{"formula": "C10H10Cl4MnN2", "space_group": "C2/c", "property": "lattice thermal conductivity", "of": {"temperature_K": 600}, "method": {"name": "the phonons' Boltzmann equation with three-phonon, four-phonon and isotope scattering but none by spins, and wave-like tunnelling between branches, on forces from r²SCAN+rVV10", "program": "The DFT code, phono3py 4.13 and FourPhonon 1.3, with our own scripts for the force constants", "known_error": "In our tests near 300 K, some in PBEsol, crystals that were too anharmonic for this method or had imaginary modes came out at 0.3 to 4 times the measured value."}, "notes": ["The forces are those of the antiferromagnetic state that was calculated, at 0 K. Heat that the spins carry is left out, and so is their scattering of phonons. That scattering would lower the lattice's part, above all where the spins are disordered. In our test at 300 K, MnF₂, MnO and MnTe, and NiO and Fe₂O₃ with a U, came out at 0.7 to 1.4 times their measured conductivities, but Cr₂O₃ at 3.4 times.", "An element's sites are numbered in the order in which the structure lists them.", "Wavevectors q are in the reciprocal axes of the conventional cell.", "The remaining notes are on the crystal's structure and ground state.", "Without a U, the gap in r²SCAN+rVV10 of a compound with moments on an open d shell can be several times too narrow.", "r²SCAN+rVV10 can choose the wrong magnetic order, or give one to a crystal that really has none."], "caution": "Some of these results are doubtful; see the notes after them.", "values": {"conductivity_W_per_m_K": null}, "structure": {"cell": {"a": 15.368, "b": 12.605, "c": 6.797, "beta": 114.12}, "sites": [["N", "8f", 0.2316, 0.0842, 0.1419], ["H", "8f", 0.0501, 0.2485, 0.9069], ["H", "8f", 0.0754, 0.0899, 0.3258], ["H", "8f", 0.2165, 0.2437, 0.1862], ["H", "8f", 0.1994, 0.4132, 0.7415], ["H", "8f", 0.2422, 0.0769, 0.6005], ["Mn", "4e", 0, 0.419, 0.25], ["C", "8f", 0.0487, 0.0801, 0.835], ["C", "8f", 0.0891, 0.1747, 0.9395], ["C", "8f", 0.1028, 0.0132, 0.3958], ["C", "8f", 0.1812, 0.1744, 0.0949], ["C", "8f", 0.1952, 0.0088, 0.5488], ["Cl", "8f", 0.0998, 0.4394, 0.0233], ["Cl", "8f", 0.1115, 0.2831, 0.4825]], "relaxed_in": "r²SCAN+rVV10", "starting_structure": "a measured one from the Crystallography Open Database"}, "ground_state": {"method": "r²SCAN+rVV10", "program": "dft", "energy_above_hull_meV_per_atom": 181, "magnetic_order": "antiferromagnetic", "kind_of_order_is_decided_in_this_method": false}, "notes_on_the_results": {"notes": ["The conductivity isn't settled, since the calculation gives its phonons a mean width of 19.1% of their frequencies, counting none as over 100%, which is too wide for the method, whose limit is 8%. That width may be the method's error, since the crystal has stiff bonds, with phonons up to 3269 cm⁻¹, and where such bonds swing, as in a molecular ion, this method can overstate four-phonon scattering. Without four-phonon scattering, whose calculated rates are unsure once they are so high, the mean width would be 4.9%. The fitted force constants give no imaginary phonon.", "Much of the heat would pass by tunnelling between modes, which this method overestimates in a crystal of weakly bound layers, chains or molecules. The solution itself came to 1.69 W/(m K), as a mean over directions. That and the figures below may be far off, and count as no values. In our tests, crystals that were too anharmonic mostly came out at 0.4 to 0.9 times their measured conductivities, but CuI at 4 times. The force constants were fitted to the forces in 70 randomly displaced supercells, with Born charges found by perturbation theory with PBEsol+U, on the crystal as relaxed in that, with a U of 3.9 eV on Mn.", "By direction, the solution came to 1.17 W/(m K) along a, 2.60 along b and 0.67 along c, and its principal values are 0.41, 2.06 and 2.60. The lowest lies 23° from c. The lowest isn't settled, since much of it is tunnelling between modes, which this method overestimates across weakly bound layers or chains. The middle principal value, 2.06, may be too high, since 86% of it is tunnelling between modes, which this method overestimates across weakly bound chains or molecules.", "The heat capacity is 2.44 MJ/(m³ K). In displacements as large as classical thermal motion's, the cubic forces are 17% of the harmonic ones. The strongest bonds set that figure, which says little of a loosely held atom. Over all the modes, most of which carry little heat, the phonons' widths are on average 19.1% of their frequencies, and would be 4.9% without four-phonon scattering. Four-phonon collisions make 46% of the scattering of those that carry the heat.", "Half of the heat is carried by phonons below 47 cm⁻¹, and nine tenths below 101, in a spectrum that reaches 3269 and whose widest gap runs from 1662 to 3169. Half is carried by free paths of over 2.4 nm, in modes that hold 0.59% of the heat capacity. Half is carried by phonons that are faster than 2.4 km/s, and half by those that live longer than 0.84 ps. These medians follow whichever modes still carry the heat, so more scattering can raise them.", "By frequency, in steps of 20 cm⁻¹ from zero, the shares of the heat are 18, 18, 43, 6, 5, 2, 1 and 2%, with 4% above 160. By branch, counted from the lowest at each wavevector, the first 6 carry 22, 25, 10, 17, 6 and 2%, and the other 156 together 20%.", "These are the 8 modes with the largest shares of the heat on this mesh of 90 wavevectors, each with its number of equivalent wavevectors, its frequency, speed and lifetime, and their joint share: branch 2 at q = (1/3, 0, −1/5), ×2, 19 cm⁻¹, 2.5 km/s, 6.0 ps, 6.2%; branch 4 at q = (1/3, 0, 0), ×2, 51 cm⁻¹, 6.3 km/s, 0.99 ps, 5.0%; branch 2 at q = (1/3, 0, 0), ×2, 18 cm⁻¹, 2.7 km/s, 5.1 ps, 4.8%; branch 3 at q = (0, 1/3, 0), ×2, 46 cm⁻¹, 4.6 km/s, 1.3 ps, 4.3%; branch 1 at q = (1/3, 1/3, −1/5), ×4, 21 cm⁻¹, 2.2 km/s, 3.0 ps, 4.1%; branch 2 at q = (1/3, 1/3, 0), ×4, 42 cm⁻¹, 3.3 km/s, 1.1 ps, 3.3%; branch 4 at q = (0, 0, 1/5), ×2, 57 cm⁻¹, 5.4 km/s, 0.58 ps, 2.9%; branch 1 at q = (1/3, 0, 0), ×2, 10 cm⁻¹, 1.9 km/s, 5.0 ps, 2.5%. The modes nearest Γ also stand for the longer waves that the mesh misses, so their shares, and those of the lowest frequencies, depend on the mesh. The four-phonon rates are sampled at random, so the lifetime and share of a mode that is scattered mostly that way can be far off.", "It would be 13% higher without four-phonon scattering, the same with one isotope of each element, and the same by relaxation times. Tunnelling between modes gives 89% of it, or 1.5 W/(m K), which is left out of the shares of the heat above. Our own correction for the longest sound waves, which phono3py's mesh samples poorly, gives 2% of the conductivity. In grains of 100 nm, whose walls scatter every phonon, it is 1.68 W/(m K), or 99% as much. That includes 1.5 W/(m K) of tunnelling, which was calculated again with the walls' scattering added to the modes' widths. Of the heat in those grains, tunnelling aside, half is carried below 48 cm⁻¹ and nine tenths below 102, and the lowest three branches carry 55%. Tunnelling isn't calculated again for the mean values without four-phonon scattering and with one isotope of each element, but is held at 1.5 W/(m K).", "By the fitted force constants, the lowest optical mode at Γ is 54 cm⁻¹, with 53% of its kinetic energy on C (18% on C5 and 15% on C3), 17% on N and 11% on Cl; and the lowest mode of the waves that double the cell, at the zone-boundary point q = (1, 0, 0), is 19 cm⁻¹, with 40% of its kinetic energy on C (14% on C5 and 13% on C3), 29% on Cl (15% on Cl1 and 14% on Cl2), 14% on Mn and 11% on N. Under 40 cm⁻¹ the fit can be off by tens of cm⁻¹, and can hide a weak instability. A mode can be low because its atoms are heavy, so these shares needn't show which atom is held most loosely.", "At 600 K its phonons are strongly damped. Heat then also shifts their frequencies, which is left out, and can change the value by a third or more. The widths and the four-phonon share may be too high, and the conductivity too low, since the crystal has stiff bonds, with phonons up to 3269 cm⁻¹, and where such bonds swing, as in a molecular ion, this method can overstate four-phonon scattering. Hydrogen's zero-point motion is large, and its effect on the force constants is left out. In our test, r²SCAN gave LiH 1.5 times its measured conductivity, and NaH 3 times a pressed pellet's.", "In its harmonic spectrum, by frozen waves, a mode at Γ or on the zone's boundary is too soft, beside the calculation's noise, to be sure of its frequency or that it's real.", "The remaining notes are on the crystal's structure and ground state.", "The magnetic order is undecided, since the lowest states are too close to rank with confidence.", "The gap depends on the order: in r²SCAN+rVV10 and on the same k-points, another state, with a net moment of 5.0 μB per formula unit, has a gap that is 0.06 eV narrower."]}, "run_times": {"this_property": ["Drawing of randomly displaced supercells: 11 s on 4 vCPUs (AMD EPYC).", "r²SCAN+rVV10 single point, 74 runs (spin-polarised): from 36 s (162 atoms, 4 k-points) to 5.5 min (270 atoms, 6 k-points) on 16 vCPUs (Intel Xeon), summing to 2.1 h.", "PBEsol+U single point (54 atoms, 18 k-points, spin-polarised): 10 s on 16 vCPUs (AMD EPYC).", "PBEsol+U relaxation, 2 runs (54 atoms, spin-polarised): 65 s (75 k-points, 2 steps) and 67 s (18 k-points, 11 steps) on 16 vCPUs (Intel Xeon).", "PBEsol+U single point with band energies, 3 runs (54 atoms, 75 k-points, spin-polarised): from 59 s (bands at 15 k-points) to 91 s (bands at 36 k-points) on 16 vCPUs (Intel Xeon), summing to 3.6 min.", "PBEsol+U DFPT permittivity and Born charges with their ground state (54 atoms, 36 k-points, further k-points of its own for the field's response, spin-polarised): 4.2 min on 16 vCPUs (Intel Xeon).", "phono3py and FourPhonon, phonon Boltzmann transport with three-phonon scattering and randomly sampled four-phonon processes, after a fit of force constants to given forces (54 atoms, 90 three-phonon q-points): 30 min on 16 vCPUs (Intel Xeon).", "Together these used 44 vCPU-hours."]}}